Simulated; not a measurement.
{"formula": "CeTa4O12", "space_group": "I4/mmm", "property": "refractive index and optical absorption", "method": {"name": "r²SCAN by independent particles, moved to HSE06's gap, without excitons, local fields, phonons or spin–orbit coupling", "program": "dft", "known_error": "In our tests on 54 crystals with direct gaps over 1.2 eV, it missed the refractive index measured below the gap by 3% on average, while Abbe numbers were about a quarter too high, and absorption near the edge was often only half the measured."}, "notes": ["r²SCAN misplaces the f levels of Ce, so the transitions from or to them are unreliable.", "The onsets share the error of HSE06's gap. In our three tests on gaps that end in an empty f level, HSE06 without spin–orbit coupling lay 0 to 1.1 eV above the measured optical gap.", "Coordinates of k are in the reciprocal axes of the conventional cell.", "The remaining notes are on the crystal's structure and ground state.", "The gap in r²SCAN is typically 20 to 30% too narrow, by our tests."], "caution": "Some of these results are doubtful; see the notes after them.", "values": {"refractive_index_at_long_wavelengths": 2.19, "electronic_permittivity": 4.82, "refractive_index_at_589_nm": 2.31, "refractive_index_at_589_nm_by_polarisation": {"across c": 2.24, "along c": 2.43}, "birefringence_at_long_wavelengths": 0.175, "birefringence_at_589_nm": 0.194, "abbe_number": 11, "onset_of_direct_absorption_at_1_per_μm_eV": 2.92, "onset_above_band_gap_eV": 0.27, "onset_of_direct_absorption_at_10_per_μm_eV": 3.1, "direct_absorption_at_589_nm_per_μm": 0, "efficiency_of_an_ideal_solar_cell_0.5_μm_thick_by_direct_absorption_percent": 5.2}, "structure": {"cell": {"a": 7.815, "c": 7.625}, "sites": [["Ce", "2a", 0, 0, 0], ["Ta", "8f", 0.25, 0.25, 0.25], ["O", "8h", 0.2839, 0.2839, 0], ["O", "16n", 0, 0.2399, 0.1975]], "relaxed_in": "r²SCAN", "starting_structure": "a calculated one from the Alexandria database"}, "ground_state": {"method": "r²SCAN", "program": "dft", "energy_above_hull_meV_per_atom": 49, "magnetic_order": "none"}, "notes_on_the_results": {"notes": ["Every transition is moved up by 1.28 eV, which makes the least direct gap 2.86 eV, as in HSE06. The band gap in HSE06 is 2.65 eV, and without phonons nothing is absorbed between the two.", "The transition across r²SCAN's least direct gap, at a point near k = (0.06, 0.06, 0.22), is forbidden or nearly so: its Kane energy 2|p|²/m is under 0.01 eV. The first transition at that point whose mean Kane energy is 1 eV or more lies 2.60 eV higher.", "The polarisations' onsets lie close together: their spread, from where one reaches 1 per μm to where all do, is 0.05 eV.", "Up to 10 eV, the mean ε₂, smoothed by 0.1 eV, has peaks of 2.2 at 3.2 eV, 6.1 at 6.8 eV and 5.9 at 7.6 eV.", "Sunlight (AM1.5G) offers 4.5 mA/cm² above the band gap of 2.65 eV, of which a film 500 nm thick on a mirror, with no reflection at its front, absorbs 2.4 by direct transitions. With only the radiative loss of a perfect absorber with that gap, a film's efficiency would be 5.2%.", "Spin–orbit coupling, which is left out, narrows the least direct gap by 0.15 eV, and may move the onsets by as much. The Abbe number would be lower, with the edge so near to blue light."]}, "run_times": {"this_property": ["HSE06 single point with band energies (17 atoms, 4×4×4 k-mesh, bands at 1 k-point): 39 s on 16 vCPUs (AMD EPYC).", "r²SCAN single point with independent-particle optics (17 atoms, 72 k-points, 36-point k-mesh for the optics, 151 bands, k·p interpolation between the k-points): 2.3 min on 4 vCPUs (Intel Xeon).", "r²SCAN single point with independent-particle optics (17 atoms, 72 k-points, 1 k-point for the optics, 57 empty bands): 32 s on 4 vCPUs (Intel Xeon).", "Together these used 22 vCPU-minutes."]}}